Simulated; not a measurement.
{"formula": "Ca3Fe3SbSi2O14", "space_group": "P321", "property": "Mössbauer parameters", "of": {"nucleus": "121Sb"}, "method": {"name": "r²SCAN", "program": "dft", "known_error": "In our tests its isomer shifts missed 16 measured ones by 0.5 mm/s on average, and its quadrupole couplings missed 83 measured ones of various elements, three of them Sb's, by 10% in the median."}, "notes": ["Those differ slightly, which adds to the error of any difference between the runs, and can by itself fail a check.", "The parameters are for atoms at rest. Velocities are for the γ ray of 37.13 keV. They are calculated without the U, on the structure and in the magnetic order that r²SCAN+U gave. The coupling is eQVzz, for the ground level's tabulated quadrupole moment Q of −543 mb (Stone, IAEA, INDC(NDS)-0833, 2021).", "The hyperfine field rests on the calculated magnetic order, leaves out its orbital and dipolar parts, and isn't given as a value. At Sb in Pd₂MnSb it was 15% too large (Phys. Rev. C 13, OSTI 7362589).", "The isomer shift is against InSb, from the density at the nucleus by a straight line that is fitted to the measured shifts of 16 sites. In our tests that line put InSb itself at +0.47 mm/s, and not at zero. How well it ranks similar crystals hasn't been tested.", "Spin–orbit coupling is left out, which can move the gradients at and beside Sb. In our tests it moved some heavy elements' by next to nothing, and Bi's in Bi₂Se₃ by over half.", "The gradients are those of the magnetic state, whose order, uneven filling of the orbitals or slight distortion can give a site a gradient or an asymmetry that the structure's symmetry forbids.", "The remaining notes are on the crystal's structure and ground state.", "In our tests on oxides, the gap in r²SCAN with a U missed measured ones by 0.5 eV on average, and was about as often too wide as too narrow.", "r²SCAN+U can choose the wrong magnetic order, or give one to a crystal that really has none."], "caution": "The crystal's structure or ground state is in some doubt; see the notes after the results.", "values": {"sites": {"Sb": {"isomer_shift_mm_per_s": 8.01, "quadrupole_coupling_mm_per_s": 1.51, "Vzz_1e21_V_per_m2": -3.44, "asymmetry": 0.04, "Vzz_axis": "along c", "contact_hyperfine_field_T": null}}}, "structure": {"cell": {"a": 8.125, "c": 5.078}, "sites": [["Ca", "3e", 0.4268, 0, 0], ["Fe", "3f", 0.7499, 0, 0.5], ["Sb", "1a", 0, 0, 0], ["Si", "2d", "1/3", "2/3", 0.4467], ["O", "2d", "1/3", "2/3", 0.762], ["O", "6g", 0.0784, 0.2227, 0.7673], ["O", "6g", 0.1548, 0.6766, 0.3099]], "relaxed_in": "r²SCAN+U (U = 2.5 eV on Fe)", "starting_structure": "a calculated one from the Materials Cloud three-dimensional crystals database, as copied in the data set Massive Atomic Diversity"}, "ground_state": {"method": "r²SCAN+U", "program": "dft", "energy_above_hull_meV_per_atom": 42, "magnetic_order": "ferrimagnetic", "kind_of_order_is_decided_in_this_method": false}, "notes_on_the_results": {"notes": ["At Sb the calculation gives a contact hyperfine field of +7.8 T, counted as positive along the crystal's net spin moment.", "By Löwdin's projections, Sb's valence shell holds 0.98 s and 1.80 p electrons, of which the p orbital along the axis of Vzz holds 0.62 electrons, and the two across it 0.59 each on average. These counts move charge from anions to cations, so they compare only between sites with like neighbours, and to about 0.03 electron. In our tests an imbalance of under 0.2 electron followed the gradient poorly. In a few test crystals an s electron was worth about −19 mm/s of shift, and a p electron +1.", "The remaining notes are on the crystal's structure and ground state.", "The magnetic order is undecided, since most of the net moment is that of Fe spins, alone or in chains or layers, on which the other spins' couplings largely cancel, and no order was obtained that differs only in that these alternate.", "A non-collinear magnetic order, of which none was calculated, is likely to be lower."]}, "run_times": {"this_property": ["r²SCAN single point (23 atoms, 36 k-points, spin-polarised): 38 s on 4 vCPUs (AMD EPYC).", "r²SCAN single point (23 atoms, 180 k-points, spin-polarised): 40 s on 16 vCPUs (AMD EPYC).", "r²SCAN single point with electric field gradients (23 atoms, 180 k-points, spin-polarised): 62 s on 16 vCPUs (AMD EPYC).", "r²SCAN single point (23 atoms, 180 k-points, spin-polarised): 75 s on 16 vCPUs (AMD EPYC).", "Together these used 50 vCPU-minutes."]}}